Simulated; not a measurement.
{"formula": "Cs2P3", "space_group": "Fmmm", "property": "band gap", "method": {"name": "HSE06, without phonons or spin–orbit coupling, but for the values that name the coupling", "program": "dft", "known_error": "In our tests on 150 semiconductors to which it gave 1 to 4 eV, HSE06 missed the measured gap by 0.3 eV on average, and was up to about 1 eV too narrow in ionic ones."}, "notes": ["Coordinates of k are in the reciprocal axes of the conventional cell."], "values": {"band_gap_eV": 1.37, "gap_type": "indirect", "valence_top_at": "zone-boundary point k = (0, 1, 0)", "conduction_bottom_at": "zone-boundary point k = (1, 0, 0)", "least_direct_gap_eV": 1.43, "least_direct_gap_at": "zone-boundary point k = (0, 1, 0)", "band_gap_with_spin_orbit_eV": 1.37}, "structure": {"cell": {"a": 9.389, "b": 9.996, "c": 14.922}, "sites": [["Cs", "8f", 0.25, 0.25, 0.25], ["Cs", "8h", 0, 0.2135, 0], ["P", "8i", 0, 0, 0.355], ["P", "16n", 0.1977, 0, 0.428]], "relaxed_in": "r²SCAN+rVV10", "starting_structure": "a measured one from the Crystallography Open Database"}, "ground_state": {"method": "r²SCAN+rVV10", "program": "dft", "energy_above_hull_meV_per_atom": 0, "band_gap_eV": 1.01, "magnetic_order": "none"}, "notes_on_the_results": {"notes": ["Spin–orbit coupling doesn't change the gap in r²SCAN on this structure, and so is taken not to change HSE06's."]}, "run_times": {"this_property": ["HSE06 single point with band energies (10 atoms, 45 k-points, bands at 5 k-points): 18 s on 16 vCPUs (AMD EPYC).", "r²SCAN single point, 2 runs (10 atoms): 8 s (32 k-points) and 12 s (128 k-points) on 4 vCPUs (Intel Xeon 6975P-C).", "r²SCAN single point with band energies, 2 runs (10 atoms, 32 k-points): 4 s (bands at 4 k-points) and 7 s (bands at 41 k-points) on 4 vCPUs.", "r²SCAN+SOC single point with band energies (10 atoms, 32 k-points, with a search for the band edges over many further k-points): 15 s on 16 vCPUs (AMD EPYC).", "Together these used 11 vCPU-minutes.", "Of these, the runs added for a study of the band edges with spin–orbit coupling (methods run: r²SCAN, r²SCAN+SOC) used 6.1 vCPU-minutes.", "A calculation may also rest on runs that weren't added for it."]}}